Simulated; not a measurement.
{"formula": "Sc3Mg", "space_group": "P6_3/mmc", "property": "orbital make-up of the electronic states", "method": {"name": "r²SCAN, with Löwdin's projections of the states", "program": "our DFT code", "known_error": "In our tests on 61 crystals, our DFT code and VASP agreed within 0.05 eV on a centre and 1 point on a share nine times in ten, but another choice of orbitals often changes a share by 10 to 60% of itself, and typically moves a centre by 0.1 eV, or by 0.3 for an early metal's d and 0.7 for a metal's p."}, "notes": ["Our DFT code projects the states on free atoms' orbitals, made orthogonal by Löwdin's method, and our own script averages over energy, so counts and shares are approximate.", "A shell's centre is the mean energy of the middle 80% of its filled states, over all its element's atoms, and its marks are the means around their 10% and 90% points. Its count includes its share of the bonds, so a formally empty shell has one too.", "Energies are from the Fermi level, and states are counted down to −17 eV. A shell may have gaps between its marks, so its centre is a mean and needn't be a level. Weight in a distant band can pull a mark far out, and the centre too.", "Densities of states are of both spins, and are converged to about 5%, except beside narrow peaks and in dips. Those at the Fermi level are averaged over about 0.1 eV, so beside a steep edge they take in its tail.", "The rest of the states lies in shells that aren't named, such as most elements' outer s, or in no orbital, as between the atoms. Most metals' empty p shells aren't projected on, so their neighbours' counts and shares take in part of that weight.", "The d shell of Sc is wide enough to take in part of the neighbours' states, so its weight in the filled states and at the Fermi level can be too high.", "The remaining notes are on the crystal's structure and ground state.", "r²SCAN can give a metal moments that are too large, or that the real one lacks, and can choose the wrong order."], "caution": "The crystal's structure or ground state is in some doubt; see the notes after the results.", "structure": {"cell": {"a": 6.49, "c": 5.324}, "sites": [["Sc", "6h", 0.8325, 0.665, 0.25], ["Mg", "2c", "1/3", "2/3", 0.25]], "relaxed_in": "r²SCAN", "starting_structure": "a calculated one from the Alexandria database"}, "values": {"filled_shells": {"Sc 3d": {"electrons_per_atom": 1.9, "centre_eV": -0.88, "lower_mark_eV": -2.3, "upper_mark_eV": -0.2}}, "states_at_the_fermi_level_per_eV_per_atom": 1.21, "mean_states_per_eV_per_atom_in_ranges_from_the_fermi_level": {"−1.5 to 0 eV": 1.03, "−0.3 to 0 eV": 1.1, "0 to 0.3 eV": 1.26, "0 to 1.5 eV": 1.33}, "shares_at_the_fermi_level_percent": {"Sc 3d": 84, "the rest": 16}, "states_at_the_fermi_level_per_eV_per_atom_of_its_element": {"Sc 3d": 1.36}}, "ground_state": {"method": "r²SCAN", "program": "our DFT code", "energy_above_hull_meV_per_atom": 34, "magnetic_order": "ferromagnetic", "kind_of_order_is_decided_in_this_method": false}, "notes_on_the_results": {"notes": ["Within 1.5 eV of the Fermi level the density of states, per eV and atom and averaged over about 0.1 eV, is highest (2.05) at +0.95 eV. Within 1.5 eV of the Fermi level it is lowest (0.53) at the lower end of that range.", "The remaining notes are on the crystal's structure and ground state.", "Another structure of this formula, one from Alexandria in space group P4/mmm, lies 11 meV per atom below the crystal.", "The magnetic order is undecided, since the lowest states are too close to rank with confidence."]}, "run_times": {"this_property": ["Our DFT code, r²SCAN single point with density of states (8 atoms, 7×7×7 k-mesh, 1,872-point k-mesh for the density of states, spin-polarised): 40 s on 16 vCPUs (Intel Xeon)."]}}